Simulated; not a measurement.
{"formula": "RbKTl2I8", "space_group": "I-4", "property": "orbital make-up of the electronic states", "method": {"name": "r²SCAN+rVV10, with Löwdin's projections of the states", "program": "our DFT code", "known_error": "In our tests on 61 crystals, our DFT code and VASP agreed within 0.05 eV on a centre and 1 point on a share nine times in ten, but another choice of orbitals often changes a share by 10 to 60% of itself, and typically moves a centre by 0.1 eV, or by 0.3 for an early metal's d and 0.7 for a metal's p."}, "notes": ["Our DFT code projects the states on free atoms' orbitals, made orthogonal by Löwdin's method, and our own script averages over energy, so counts and shares are approximate.", "A shell's centre is the mean energy of the middle 80% of its filled states, over all its element's atoms, and its marks are the means around their 10% and 90% points. Its count includes its share of the bonds, so a formally empty shell has one too.", "Energies are from the valence-band top, and states are counted down to −17 eV. A shell may have gaps between its marks, so its centre is a mean and needn't be a level. Weight in a distant band can pull a mark far out, and the centre too.", "The shares of the highest filled and the lowest empty state are means over any states that are degenerate with them. Those within 0.3 eV can differ, since a flatter band nearby can outweigh that state.", "The rest of the states lies in shells that aren't named, such as most elements' outer s, or in no orbital, as between the atoms. Most metals' empty p shells aren't projected on, so their neighbours' counts and shares take in part of that weight.", "These states are calculated without spin–orbit coupling, which would split I 5p, Rb 4p and Tl 6p.", "The remaining notes are on the crystal's structure and ground state.", "The gap of a halide in r²SCAN+rVV10 is typically 25 to 35% too narrow, by our tests.", "With spin–orbit coupling a gap in r²SCAN+rVV10 is usually too narrow, so it needn't be nearer the real one than the gap without."], "values": {"filled_shells": {"Rb 4p": {"electrons_per_atom": 6.0, "centre_eV": -9.82, "lower_mark_eV": -9.9, "upper_mark_eV": -9.8}, "K 3p": {"electrons_per_atom": 6.0, "centre_eV": -12.91, "lower_mark_eV": -12.9, "upper_mark_eV": -12.8}, "Tl 6s": {"electrons_per_atom": 1.3, "centre_eV": -6.04, "lower_mark_eV": -11.2, "upper_mark_eV": -5.5}, "Tl 6p": {"electrons_per_atom": 1.5, "centre_eV": null, "lower_mark_eV": null, "upper_mark_eV": -1.7}, "I 5p": {"electrons_per_atom": 5.3, "centre_eV": -1.17, "lower_mark_eV": -2.8, "upper_mark_eV": -0.3}}, "shares_within_0.3_eV_of_the_valence_band_top_percent": {"I 5p": 99, "the rest": 1}, "shares_within_0.3_eV_of_the_conduction_band_bottom_percent": {"I 5p": 59, "Tl 6s": 34, "Tl 6p": 1, "the rest": 6}, "shares_of_the_highest_filled_state_percent": {"I 5p": 99, "the rest": 1}, "shares_of_the_lowest_empty_state_percent": {"I 5p": 58, "Tl 6s": 36, "the rest": 6}}, "structure": {"cell": {"a": 7.806, "c": 17.666}, "sites": [["Rb", "2a", 0, 0, 0], ["K", "2c", 0, 0.5, 0.25], ["Tl", "2b", 0, 0, 0.5], ["Tl", "2d", 0, 0.5, 0.75], ["I", "8g", 0.1653, 0.2499, 0.4113], ["I", "8g", 0.1703, 0.7523, 0.8355]], "relaxed_in": "r²SCAN+rVV10", "starting_structure": "a calculated one from the Alexandria database"}, "ground_state": {"method": "r²SCAN+rVV10", "program": "our DFT code", "energy_above_hull_meV_per_atom": 47, "magnetic_order": "none"}, "notes_on_the_results": {"notes": ["Part of Tl 6p lies far down, among the s bands, which pull its lower mark down to −12.1 eV, and can pull its centre too, which comes out at −4.52 eV, so neither is given as a value.", "The highest energy at which Rb 4p holds most of the states is −9.79 eV, and the next band begins 4.10 eV above that. The highest energy at which K 3p holds most of the states is −12.89 eV, and the next band begins 0.70 eV above that."]}, "run_times": {"this_property": ["Our DFT code, r²SCAN+rVV10 single point with density of states (12 atoms, 4×4×4 k-mesh, 8×8×8 k-mesh for the density of states): 1.9 min on 16 vCPUs (Intel Xeon)."]}}